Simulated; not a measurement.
{"formula": "Fe3Ir", "space_group": "P2/m", "property": "optical response and colour of a metal", "method": {"name": "r²SCAN", "program": "dft", "known_error": "In our tests on 21 metals, its reflectance near 633 nm missed the measured one by 4 percentage points in the median, but by 19 to 28 in copper, TiN and AuAl₂, and in an earlier test by 38 in VN."}, "notes": ["The spectrum is that of independent particles, without local fields or spin–orbit coupling. The free electrons' damping isn't calculated, but taken as 0.1 eV. The transitions between bands are smeared by 0.1 eV, and their lifetimes, which would smooth peaks and dips, are left out.", "A reflectance is a flat surface's at normal incidence, and the colour is that of its mirror reflection in daylight. They and ε are means over polarisations. The film is free-standing and has that mean ε, and the sunlight is AM1.5G. The sphere is far smaller than the wavelength, and a value for a range is a mean over photon energy. The dip is the lowest clear local minimum from 390 to 750 nm, and its place is only rough.", "These are the figures of the magnetic order that is given, and can change much with that order. The plasma energy and colour can be far off if the moments are false.", "The lowest plasmon is taken as the first energy at which ε₁ rises through zero with an ε₂ under 2, or under 5 if that zero is sharp. The strongest peak of energy loss can lie far higher. Over 8 eV ε₁ often grazes zero, so the plasmon can be many eV wide, and another zero could have counted. Its energy hasn't been tested against measurement.", "The remaining notes are on the crystal's structure and ground state.", "r²SCAN puts the magnetic metals Cr, Fe and Co too low in energy beside many of their compounds, so one that has been made can seem unstable, most of all where that element is among its competing phases.", "The magnetic orders were compared without spin–orbit coupling, which is strong on Ir, and can change which is lowest.", "r²SCAN can give a metal moments that are too large, or that the real one lacks, and can choose the wrong order."], "structure": {"cell": {"a": 2.624, "b": 4.105, "c": 4.83, "beta": 100.53}, "sites": [["Fe", "1a", 0, 0, 0], ["Fe", "2n", 0.2424, 0.5, 0.7573], ["Ir", "1g", 0.5, 0, 0.5]], "relaxed_in": "r²SCAN", "starting_structure": "a calculated one from the Alexandria database"}, "values": {"unscreened_plasma_energy_of_free_electrons_eV": 5.47, "least_unscreened_plasma_energy_over_polarisations_eV": 5.1, "polarisation_of_plasmon_and_onset": "in the direction in which the crystal conducts best", "lowest_plasmon_eV": 14.63, "interband_onset_eV": null, "reflectance_percent": {"450 nm": 51, "550 nm": 57, "633 nm": 61, "650 nm": 62}, "permittivity_at_633_nm": {"ε1": -6.1, "ε2": 22}, "dip_in_reflectance": {"wavelength_nm": 410, "reflectance_percent": 51}, "interband_ε2": {"0.5 eV": 68, "0.75 eV": 60, "1 eV": 42, "1.25 eV": 32, "1.5 eV": 30, "2 eV": 21, "3 eV": 16, "5 eV": 7.4}, "plasmonic_quality_−ε1/ε2_at_633_nm": 0.28, "colour_CIELAB": {"L*": 80, "a*": 1, "b*": 5, "C*": 6}, "sunlight_absorbed_by_an_opaque_piece_percent": 36, "daylight_through_a_10_nm_film_percent": 23, "width_of_hyperbolic_range_eV": 0.0, "absorption_of_a_small_sphere_in_water_um2_per_um3": {"400 to 700 nm": 14, "700 to 1350 nm": 4.3}, "mean_interband_ε2_from_800_to_2500_nm": 45}, "ground_state": {"method": "r²SCAN", "program": "dft", "energy_above_hull_meV_per_atom": 61, "magnetic_order": "ferromagnetic"}, "notes_on_the_results": {"notes": ["The free electrons' plasma energy is 5.47 eV (5.9 at 9° from a, 5.4 along b and 5.1 nearly perpendicular to the ab plane). The plasmon is given for light polarised in the direction in which the crystal conducts best. That polarisation's ε₁ first rises through zero at 2.47 eV, but with an ε₂ of 15 that is too damped to count as a plasmon. The lowest zero that is sharp, or has little loss, is the plasmon at 14.63 eV.", "For light polarised in the direction in which the crystal conducts best, the ε₂ of the transitions between bands is already over 1 at 0.3 eV, the lowest energy that is looked at, so no onset is given. A clear window, in which it stays under 1 just above the plasmon, is looked for only where the plasmon lies under 5 eV.", "At 633 nm, depending on the polarisation, the reflectance runs from 59 to 63%, a contrast of 4 points.", "The absorption of a small sphere of it in water has no strong, clear peak between 0.5 and 5 eV, but rises to 72 μm² per μm³ by 5 eV. The sphere's plasmon needs ε₁ near −3.5 and a small ε₂.", "From 2.47 eV to 3.37 eV, ε₁ is negative for one polarisation and positive for another, and that is the widest of several such stretches. But to count as hyperbolic it has to be larger in size than ε₂ in both, and no such range is 0.05 eV wide. Within that stretch it comes nearest at 2.72 eV, where ε is −3.2 + 16i along b and 2.0 + 17i along a.", "The remaining notes are on the crystal's structure and ground state.", "The crystal lies 61 meV per atom above another structure of this formula, one built by analogy with a form of Fe₃Co, in space group P4/mmm."]}, "run_times": {"this_property": ["r²SCAN single point with independent-particle optics (4 atoms, 4,000 k-points, 2,000-point k-mesh for the optics, 76 bands, k·p interpolation between the k-points, spin-polarised): 2.5 min on 16 vCPUs (Intel Xeon)."]}}